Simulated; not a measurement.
{"formula": "Cu2CdSiS4", "space_group": "Pmn2_1", "property": "core-level binding energy in X-ray photoemission", "of": {"line": "Cd 3d5/2"}, "method": {"name": "HSE06 without the valence electrons' spin–orbit coupling, with a core electron taken out of one atom in a supercell of 32 atoms, and the valence electrons relaxed (ΔSCF)", "program": "dft", "known_error": "In our tests without moments, this calculation in HSE06 put 15 measured lines of elements past Ti too low by 0.4 to 2.8 eV, so only differences between one element's crystals should be set against measurements."}, "notes": ["The hole leaves the supercell charged. The DFT code adds 0.36 eV for its periodic images, with the electrons' permittivity of 6.6 to 7.0 that it gives in r²SCAN.", "Counted from the valence band's top, an energy tells as much of that top as of the atom's charge, and a spectrum that is counted from the Fermi level would lie higher.", "The energies are the calculation's own, with no measured line to set their scale. In the supercell, the DFT code's search for a lower state of the electrons was off. Satellites, vibrations and surfaces are left out.", "The remaining notes are on the crystal's structure and ground state.", "r²SCAN puts Cu's and Ag's filled d levels too high, so such a compound's gap is typically 0.6 to 1.1 eV too narrow, and can close."], "structure": {"cell": {"a": 7.61, "b": 6.439, "c": 6.241}, "sites": [["Cu", "4b", 0.2485, 0.1752, 0], ["Cd", "2a", 0, 0.3469, 0.4969], ["Si", "2a", 0, 0.6809, 0.9934], ["S", "2a", 0, 0.3589, 0.9041], ["S", "2a", 0, 0.7086, 0.3359], ["S", "4b", 0.2238, 0.8405, 0.8653]], "relaxed_in": "r²SCAN", "starting_structure": "a calculated one from the Materials Project"}, "values": {"binding_energy_from_the_valence_band_top_eV": 402.44, "counted_from": "the valence band's top"}, "ground_state": {"method": "r²SCAN", "program": "dft", "energy_above_hull_meV_per_atom": 0, "magnetic_order": "none"}, "notes_on_the_results": {"notes": ["The same calculation in plain r²SCAN gives 405.36 eV. Part of that difference is the core's own, and alike in all of the element's crystals."]}, "run_times": {"this_property": ["HSE06 single point (16 atoms, 32 k-points): 73 s on 16 vCPUs (AMD EPYC).", "r²SCAN DFPT permittivity and Born charges with their ground state (16 atoms, 72 k-points, 640-point k-mesh for the field's response in a reduced basis): 2.9 min on 16 vCPUs (AMD EPYC).", "pydefect, image-charge correction: 1 s on 4 vCPUs (AMD EPYC).", "HSE06 ΔSCF core-level binding energy from a ground state and a spin-polarised core-hole run (32 atoms, 16 k-points): 13 min on 16 vCPUs (AMD EPYC).", "r²SCAN single point (16 atoms, 32 k-points): 8 s on 4 vCPUs (AMD EPYC).", "r²SCAN ΔSCF core-level binding energy from a ground state and a spin-polarised core-hole run (32 atoms, 16 k-points): 1.8 min on 16 vCPUs (Intel Xeon).", "Together these used 5.1 vCPU-hours."]}}